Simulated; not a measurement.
{"formula": "BaCa3Pd", "space_group": "I4mm", "property": "one free layer's structure and bands, and the energy to peel it off the crystal", "method": {"name": "r²SCAN+rVV10", "program": "dft", "known_error": "In our tests its exfoliation energies lay within the wide scatter of measurements for three crystals and 35% under the one measurement for a fourth, and of gapless layers only graphene has been compared, whose work function it put 0.3 eV too low."}, "notes": ["Energies are for each Å² that the layer has in the crystal.", "The layer is polar, so its work functions are for its lower face and then its upper one, by the heights in its structure.", "The layer's values leave out spin–orbit coupling.", "The layer was relaxed with about 14 Å of vacuum between its images, keeping its symmetry, and wasn't tested for distortions or unstable vibrations. Its cell is converged to about 0.3% by its stress, with any steps made between relaxations in fixed cells.", "The space group and the ground state are the bulk crystal's, as are the sizes of the errors in the later notes, though their warnings about the method hold for the layer too."], "caution": "Some of these results are doubtful; see the notes after them.", "values": {"exfoliation_energy_meV_per_Å2": 67.2, "exfoliation_energy_meV_per_atom": 449, "layer_band_gap_eV": 0.0, "layer_states_at_fermi_level_per_eV_per_atom": 0.56, "layer_work_function_eV": [2.36, 2.67], "layer_step_in_vacuum_level_eV": 0.31, "layer_magnetic_order": null, "layer_thickness_between_outermost_nuclei_Å": 5.83, "layer_strain_when_freed_percent": -3.7, "layer_spacing_in_the_crystal_Å": 5.85, "shortest_contact_between_layers_Å": 4.09}, "structure": {"free_layer": {"layer_group_in_its_standard_setting": "p4mm", "cell": {"a": 5.572, "b": 5.572, "gamma": 90.0}, "columns": ["element", "x", "y", "height_Å"], "atoms": [["Ba", 0.0, 0.0, -2.916], ["Ca", 0.0, 0.5, 0.222], ["Ca", 0.5, 0.0, 0.222], ["Ca", 0.0, 0.0, 2.916], ["Pd", 0.0, 0.0, 0.142]], "relaxed_in": "r²SCAN+rVV10"}, "bulk_crystal": {"cell": {"a": 5.784, "c": 11.698}, "sites": [["Ba", "2a", 0, 0, 0], ["Ca", "2a", 0, 0, 0.5022], ["Ca", "4b", 0, 0.5, 0.2503], ["Pd", "2a", 0, 0, 0.2633]], "relaxed_in": "r²SCAN+rVV10", "starting_structure": "a calculated one from the Open Quantum Materials Database"}}, "ground_state": {"method": "r²SCAN+rVV10", "program": "dft", "energy_above_hull_meV_per_atom": 44, "magnetic_order": "ferromagnetic", "kind_of_order_is_decided_in_this_method": false}, "notes_on_the_results": {"notes": ["Those differ slightly, which adds to the error of any difference between the runs, and can by itself fail a check.", "The crystal's moments died in the free layer, and its values are without them. But its runs passed through a lower state on the way, so it may well be magnetic, and no order is given.", "The shortest contact between the crystal's layers is Ba–Ca, which may be partly a chemical bond, unlike those in the van der Waals crystals of our tests.", "The remaining notes are on the crystal's structure and ground state.", "The magnetic order is undecided, since no order with opposed spins was tried. DFT often gives a metal weak moments that the real one lacks, so this one's may not be real."]}, "run_times": {"this_property": ["r²SCAN+rVV10 single point, 2 runs (5 atoms, 1,200 k-points, spin-polarised): 2.4 to 8.4 min each on 16 vCPUs (Intel Xeon).", "r²SCAN+rVV10 single point, 5 runs (5 atoms, 100 k-points, cell with vacuum): from 32 s to 6.1 min (spin-polarised) on 4 vCPUs (Intel Xeon), summing to 22 min.", "r²SCAN+rVV10 relaxation in a fixed cell, 5 runs (5 atoms, 100 k-points, cell with vacuum): from 26 s (3 steps) to 66 s (5 steps) on 16 vCPUs, summing to 3.6 min.", "r²SCAN+rVV10 single point with band energies (5 atoms, 100 k-points, bands at 57 k-points, cell with vacuum): 20 s on 16 vCPUs (AMD EPYC).", "Together these used 5.4 vCPU-hours."]}}